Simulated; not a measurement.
{"formula": "BaAgAlSn2", "space_group": "I-4m2", "property": "plasma frequency and Fermi velocity", "method": {"name": "r²SCAN", "program": "The DFT code and BoltzTraP2 26.3.1", "known_error": "In our tests on 28 metals, its plasma frequencies missed the measured ones by 13% in the median and were mostly too high, most of all in the magnets Fe and FeSn, at 1.7 and 2.6 times the measured."}, "notes": ["BoltzTraP2 interpolated the bands from 2397 irreducible k-points. The sums over the Fermi surface are at 300 K, without spin–orbit coupling. The plasma frequency is Drude's, unscreened. All electrons are taken to have one mean free path λ, which isn't calculated. Correlations that make electrons heavier are left out."], "values": {"plasma_frequency_eV": 2.81, "rms_fermi_velocity_1e5_m_per_s": 6.0, "resistivity_times_mean_free_path_1e-16_ohm_m2": 40.3, "lowest_plasma_frequency_eV": 2.34, "highest_plasma_frequency_eV": 3.02, "resistivity_times_mean_free_path_along_best_axis_1e-16_ohm_m2": 35.7, "resistivity_times_mean_free_path_along_worst_axis_1e-16_ohm_m2": 54.3}, "structure": {"cell": {"a": 4.845, "c": 11.555}, "sites": [["Ba", "2a", 0, 0, 0], ["Ag", "2c", 0, 0.5, 0.25], ["Al", "2d", 0, 0.5, 0.75], ["Sn", "4e", 0, 0, 0.3749]], "relaxed_in": "r²SCAN", "starting_structure": "a calculated one from the Alexandria database"}, "ground_state": {"method": "r²SCAN", "program": "dft", "energy_above_hull_meV_per_atom": 43, "magnetic_order": "none"}, "notes_on_the_results": {"notes": ["The plasma frequency is 3.02 eV in the ab plane and 2.34 along c, with a root mean square of 2.81. On their own k-mesh, these sums have 0.23 states per eV and atom at the Fermi level.", "The resistivity times λ is 35.7 × 10⁻¹⁶ Ω m² in the ab plane and 54.3 along c, with a harmonic mean of 40.3."]}, "run_times": {"this_property": ["r²SCAN single point with band energies, 2 runs (5 atoms, 400 k-points): 14 s (bands at 60 k-points) and 22 s (bands at 153 k-points) on 4 vCPUs (AMD EPYC).", "r²SCAN single point with band energies, 7 runs (5 atoms, 400 k-points): from 10 s (bands at 320 k-points) to 34 s (bands at 2,397 k-points) on 16 vCPUs (AMD EPYC), summing to 1.9 min.", "BoltzTraP2, band interpolation and Boltzmann transport, 5 runs (5 atoms, 4 bands): from 6 s (60 irreducible k-points) to 48 s (2,397 irreducible k-points) on 4 vCPUs (AMD EPYC), summing to 79 s.", "Together these used 38 vCPU-minutes."]}}